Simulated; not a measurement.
{"formula": "CaCrF6", "space_group": "R-3", "property": "effective masses", "method": {"name": "r²SCAN+U without spin–orbit coupling or phonons, as the bare bands' conductivity masses, averaged over each edge's carriers at 300 K", "program": "The DFT code and BoltzTraP2 26.3.1"}, "notes": ["A carrier's mass is the harmonic mean over directions.", "The distance to the next band is the least at one k-point, among the states within 0.1 eV of the edge.", "A density-of-states mass is that of one band with both spins which would hold as many carriers.", "The moments are held in their order, which a real crystal may have lost at 300 K. Another order, even of nearly the same energy, can halve or double a heavy mass.", "These masses can depend strongly on the U, and with the same U two codes differed by a quarter in one of our tests. Real carriers in such a crystal may hop as small polarons, which are left out.", "Coordinates of k are in the reciprocal axes of the conventional cell.", "The remaining notes are on the crystal's structure and ground state.", "In our tests on five chlorides and bromides, the gap in r²SCAN with a U was up to 1.5 eV too narrow. We have tested no fluoride, whose gap may be several eV too narrow.", "r²SCAN+U can choose the wrong magnetic order, or give one to a crystal that really has none."], "caution": "Some of these results are doubtful; see the notes after them.", "structure": {"cell": {"a": 5.271, "c": 14.246}, "sites": [["Ca", "3a", 0, 0, 0], ["Cr", "3b", 0, 0, 0.5], ["F", "18f", -0.0187, 0.2721, 0.4255]], "relaxed_in": "r²SCAN+U (U = 1 eV on Cr)", "starting_structure": "a measured one from the Crystallography Open Database"}, "values": {"electron_mass_mₑ": 10, "electron_masses_by_direction_mₑ": {"in the ab plane": 9.7, "along c": 11}, "electron_density_of_states_mass_mₑ": 4.6, "effective_density_of_conduction_states_at_300_K_per_cm3": 2.4e+20, "conduction_bottom_at": "Γ", "distance_to_the_next_conduction_band_of_its_spin_eV": 2.86, "distance_to_the_conduction_bottom_of_the_other_spin_eV": 1.54, "hole_mass_mₑ": 15, "hole_masses_by_direction_mₑ": {"in the ab plane": 12, "along c": 23}, "hole_density_of_states_mass_mₑ": 18, "effective_density_of_valence_states_at_300_K_per_cm3": 1.9e+21, "valence_top_at": "zone-boundary point k = (0.5, 0, 0.5)", "distance_to_the_next_valence_band_of_its_spin_eV": 0.0, "distance_to_the_valence_top_of_the_other_spin_eV": 1.61}, "ground_state": {"method": "r²SCAN+U", "program": "dft", "energy_above_hull_meV_per_atom": 0, "magnetic_order": "ferromagnetic", "kind_of_order_is_decided_in_this_method": false}, "notes_on_the_results": {"notes": ["The gap of these bands, 1.12 eV, is well under HSE06's, 3.22, but HSE06 can overstate the gaps of such compounds, so either may be the nearer.", "The remaining notes are on the crystal's structure and ground state.", "The magnetic order is undecided, since the lowest states are too close to rank with confidence.", "The gap depends on the order: in r²SCAN+U and on the same k-points, another state, with opposed spins and no net moment, has a gap that is 0.10 eV wider."], "on_the_method": {"known_error": "We have no test on magnets or on bands as narrow as its electrons' and holes', whose masses depend strongly on the functional and the U, and whose real carriers often hop as small polarons."}}, "run_times": {"this_property": ["r²SCAN+U single point with band energies, 4 runs (8 atoms, 8×8×8 k-mesh, spin-polarised): from 10 s (bands at 320 k-points) to 23 s (bands at 303 k-points) on 16 vCPUs, summing to 67 s.", "BoltzTraP2, band interpolation and Boltzmann transport (8 atoms, 3 bands, 341 irreducible k-points): 5 s on 4 vCPUs (AMD EPYC).", "Together these used 18 vCPU-minutes."]}}